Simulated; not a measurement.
{"formula": "Ge4SeS3", "space_group": "P-1", "property": "a dopant's or impurity's charge states, levels and formation energy", "of": {"defect": "O on S's site", "site": ["S", "2i", 0.1939, 0.2135, 0.657]}, "series": ["Guests on S's site in Ge4SeS3 (P-1)", "O on S's site in different crystals"], "results": {"r²SCAN+rVV10": {"method": {"name": "r²SCAN+rVV10 supercell at one k-point, searched from several starting structures in PBEsol, corrected for its size, and set against HSE06's band edges, with the energies of the states that are stable or nearly so from a larger supercell of 144 atoms at four k-points", "program": "VASP 6.6.1 for the supercells and the alignment of the band edges, and our DFT code for the host's permittivities, gap in HSE06 and competing phases, with our own scripts for the search, the relaxations and the size correction", "known_error": "As it's run here, against 16 measured levels of s and p elements on a site (12 in Si or Ge), this method was 0.09 eV off on average, or 7% of the gap (34% at worst), where guessing mid-gap is 31% off. That passed our mark. It gave no value for 2 more. The tests of the method as it's run here weren't blind: the calculation, and our rules for which values count, were refined after results on those cases had been seen, though nothing was fitted to them. Formation energies were checked only for 8 interstitial 3d metals in Si, and were 0.43 eV (16%) from measured ones on average, and mostly too low.", "formation_energies": "They are VASP's, all raised by 0.12 eV, which is our DFT code's difference from it on single points at a charge of 0, each with its own elements. That is because VASP's PAW files here are lighter."}, "values": {"host_band_gap_in_HSE06_eV": 1.62, "stable_charges": [0, -2], "further_charges_may_be_stable": true, "transition_levels": [{"charges": "0/-2", "above_valence_band_eV": 1.46, "below_conduction_band_eV": 0.16}], "formation_energy_with_fermi_level_at_valence_band_top_eV": {"0": 1.01, "-1": 2.55, "-2": 3.92}, "formation_energy_with_fermi_level_in_mid_gap_eV": 1.01, "growth_for_these_energies": {"favours_the_defect": "most", "chemical_potentials_from_elements_at_0_K_eV": {"O": -2.85, "S": -0.6}, "in_equilibrium_with": ["the phases into which the crystal would decompose, in its place", "solid GeS₂ from the Materials Project", "solid GeO₂ from the Materials Project"]}, "capture_of_a_carrier": {"check_of_the_relaxation_energy": {"method": "r²SCAN+rVV10 in VASP, on its own structures, corrected for each cell's size", "in_the_first_supercell_at_one_k_point_eV": 0.41, "in_144_atoms_with_four_k_points_eV": 0.28, "note": "If the defect's level is nearly degenerate, those four can hide a real Jahn–Teller distortion, and that cell's value may itself be too low."}, "doubt": "In r²SCAN+rVV10 a larger supercell with four k-points makes the relaxation energy 32% lower. If the defect's level is nearly degenerate, those four can hide a real Jahn–Teller distortion, and that cell's value may itself be too low. Neither cell's value is known to be right. This capture's own is the first cell's, so it and the distance, Huang–Rhys factor, barrier and emission that go with it can't be trusted. The zero-phonon line doesn't depend on it.", "charge_before": -2, "captures": "hole", "zero_phonon_line_eV": 1.37, "relaxation_energy_eV": 0.41, "mean_phonon_energy_meV": 18, "huang_rhys_factor": null, "classical_barrier_to_nonradiative_capture_eV": null, "emission_peak_if_radiative_eV": null, "emission_width_at_300_K_eV": null}}, "bader_charges": {"method": "Bader's partition of r²SCAN+rVV10's density in our DFT code, on VASP's structures and spins, in units of e. They are usually much smaller than formal charges.", "by_the_cell's_charge": {"0": {"guest": -1.27, "atom_that_it_replaces": -0.86, "nearest_neighbours": [{"element": "Ge", "count": 3, "mean_charge": 0.97, "in_the_perfect_crystal": 0.82}]}, "−2": {"guest": -1.28, "atom_that_it_replaces": -0.86, "nearest_neighbours": [{"element": "Ge", "count": 2, "mean_charge": 0.91, "in_the_perfect_crystal": 0.83}]}}}, "second_code": {"method": "Our DFT code repeated the stable states in r²SCAN+rVV10 as single points on VASP's structures and spins, with its own PAW files and its own energies of the elements. It then searched each for a lower electronic state, with the spin free and the atoms held. The structures, the band edges, any change in a larger supercell and any hydrogen-like estimate are taken from the first calculation, so those aren't checked.", "levels_above_valence_band": {"(0/−2)": {"VASP_eV": 1.46, "dft_eV": 1.47, "difference_as_percent_of_the_gap": 0.6}}, "formation_energy_from_the_elements_in_mid_gap": {"VASP_eV": -1.37, "dft_eV": -1.24, "difference_as_percent": 9.1}, "search_by_charge": {"0": "It found no state more than 0.05 eV lower.", "−2": "It found no state more than 0.05 eV lower."}}}, "HSE06": {"method": {"name": "HSE06 supercell at one k-point, with the atoms relaxed from where r²SCAN+rVV10 left them after a search in PBEsol, and corrected for its size, with r²SCAN+rVV10's changes of energy in a larger supercell of 144 atoms at four k-points", "program": "Our DFT code, after the semilocal runs in VASP 6.6.1, with our own scripts for the search, the relaxations and the size correction", "known_error": "As it's run here, against 18 measured levels of s and p elements on a site (13 in Si or Ge), this method was 0.08 eV off on average, or 9% of the gap (36% at worst), and mostly too high, where guessing mid-gap is 32% off. That passed our mark. The tests of the method as it's run here weren't blind: the calculation, and our rules for which values count, were refined after results on those cases had been seen, though nothing was fitted to them."}, "values": {"host_band_gap_eV": 1.64, "stable_charges": [0, -2], "further_charges_may_be_stable": true, "transition_levels": [{"charges": "0/-2", "above_valence_band_eV": 1.53, "below_conduction_band_eV": 0.1}]}}, "DD-RSH-CAM": {"method": {"name": "DD-RSH-CAM supercell at one k-point, with the atoms relaxed from where r²SCAN+rVV10 left them after a search in PBEsol, and corrected for its size, with r²SCAN+rVV10's changes of energy in a larger supercell of 144 atoms at four k-points", "program": "Our DFT code, after the semilocal runs in VASP 6.6.1, with our own scripts for the search, the relaxations and the size correction", "known_error": "As it's run here, against 16 measured levels of s and p elements on a site (13 in Si or Ge), this method was 0.10 eV off on average, or 10% of the gap (42% at worst), and mostly too high, where guessing mid-gap is 31% off. That passed our mark. It gave no value for 2 more. The tests of the method as it's run here weren't blind: the calculation, and our rules for which values count, were refined after results on those cases had been seen, though nothing was fitted to them."}, "values": {"host_band_gap_eV": 1.57, "stable_charges": [0, -2], "further_charges_may_be_stable": true, "transition_levels": [{"charges": "0/-2", "above_valence_band_eV": 1.48, "below_conduction_band_eV": 0.09}]}}}, "agreement": "The functionals r²SCAN+rVV10, HSE06 and DD-RSH-CAM agree that this defect can turn negative (an acceptor level), and that it is stable at a charge of 0 and −2. A level counts here however deep it is, and needn't dope the crystal. Further charges may be stable in each. The one level that can be compared is (0/−2): r²SCAN+rVV10, HSE06 and DD-RSH-CAM put it 90%, 93% and 94% of the way up their gaps, and differ by 4% of the gap. These results aren't independent: the hybrids start from r²SCAN+rVV10's structures and spins, or from each other's, and try no other charge, and r²SCAN+rVV10 takes HSE06's band edges.", "formation_energy_from_the_elements_in_mid_gap": {"about": "The guest comes from its element at 0 K, and any atom that it replaces returns to its own, so no compound limits their chemical potentials. The Fermi level is in the middle of HSE06's gap, and each method has its own lowest charge there. The elements have r²SCAN's structures and magnetic orders in each method, but for weak moments and moves worth under 0.05 eV, and any change that r²SCAN found in a larger supercell is added in each. Unless it's noted otherwise, the r²SCAN and rev-vdW-DF2 values are VASP's, shifted by our DFT code's difference from it on single points in r²SCAN. The HSE06 value comes from the same code and supercells as its levels, with no dispersion forces. The rev-vdW-DF2 value comes from single points in VASP on r²SCAN's structures and spins, at each charge within 0.5 eV of the lowest in r²SCAN. HSE06's and rev-vdW-DF2's formation energies haven't been checked against measurements.", "r²SCAN+rVV10": {"program": "VASP, shifted towards our DFT code", "charge": 0, "energy_eV": -1.24}, "HSE06": {"program": "our DFT code", "charge": 0, "energy_eV": -1.15, "by_charge_with_fermi_level_at_valence_band_top_eV": {"0": -1.15, "−2": 1.92}}, "rev-vdW-DF2": {"program": "VASP, shifted towards our DFT code", "charge": 0, "energy_eV": -1.26}, "agreement": {"on_the_sign": "they agree", "spread_eV": 0.11, "spread_as_percent_of_the_mean_size": 9}}, "explaining_quantities": {"about": "These are for the first supercell, and the charges that came out stable, except those whose energy is only an estimate. Each functional relaxes from the last one's structure, and stops once it's predicted to gain under 8 meV more (16 in r²SCAN, after its first step), so distances may be a few hundredths of an Å off its own minimum, or still the last one's. One k-point can split bonds that should be equal, by as much as 6% for a soft centre in a narrow gap, and so a splitting of that size doesn't show a real distortion. A guest's move off its site may be false too. Orbitals are Kohn–Sham ones at the supercell's one k-point, which misses the band edges, and count from that functional's own valence-band top with no correction for the cell's charge, so they aren't transition levels. The nearest atoms needn't all be bonded.", "host_band_edges_on_r²SCAN+rVV10's_structure_with_the_mean_potentials_aligned": {"r²SCAN+rVV10": {"valence_band_top_eV": 0.0, "conduction_band_bottom_eV": 1.24}, "HSE06": {"valence_band_top_eV": -0.19, "conduction_band_bottom_eV": 1.43}}, "host_static_permittivity_in_r²SCAN_principal_values": [16.8, 17.2, 20.9], "r²SCAN+rVV10": {"moments_and_shares": "within VASP's atomic spheres", "nearest_atoms_of_the_replaced_atom_Å": {"Ge": [2.42, 2.42, 2.45]}, "by_charge": {"0": {"no_atom_moved_in_this_functional": true, "nearest_atoms_Å": {"Ge": [2.0, 2.0, 2.0]}, "guest_off_its_site_Å": 0.52, "largest_move_of_a_host_atom_Å": 0.37, "the_cell's_moment_μB": 0, "highest_filled_orbital": {"eV": -0.23, "percent_on_the_guest": 1}, "lowest_empty_orbital": {"eV": 1.38, "percent_on_the_guest": 1}}, "-2": {"nearest_atoms_Å": {"Ge": [1.86, 1.87, 2.64]}, "guest_off_its_site_Å": 0.68, "largest_move_of_a_host_atom_Å": 1.23, "the_cell's_moment_μB": 0, "highest_filled_orbital": {"eV": 0.6, "percent_on_the_guest": 5}, "lowest_empty_orbital": {"eV": 1.37, "percent_on_the_guest": 0}}}}, "HSE06": {"moments_and_shares": "Hirshfeld's and Voronoi's, in our DFT code", "nearest_atoms_of_the_replaced_atom_Å": {"Ge": [2.42, 2.42, 2.44]}, "by_charge": {"0": {"nearest_atoms_Å": {"Ge": [1.98, 1.99, 2.0]}, "guest_off_its_site_Å": 0.51, "largest_move_of_a_host_atom_Å": 0.38, "the_cell's_moment_μB": 0, "highest_filled_orbital": {"eV": -0.24, "percent_on_the_guest": 1}, "lowest_empty_orbital": {"eV": 1.78, "percent_on_the_guest": 2}}, "-2": {"nearest_atoms_Å": {"Ge": [1.83, 1.85, 2.66]}, "guest_off_its_site_Å": 0.69, "largest_move_of_a_host_atom_Å": 1.27, "the_cell's_moment_μB": 0, "highest_filled_orbital": {"eV": 0.69, "percent_on_the_guest": 4}, "lowest_empty_orbital": {"eV": 1.77, "percent_on_the_guest": 0}}}}, "DD-RSH-CAM": {"moments_and_shares": "Hirshfeld's and Voronoi's, in our DFT code", "nearest_atoms_of_the_replaced_atom_Å": {"Ge": [2.42, 2.42, 2.44]}, "by_charge": {"0": {"nearest_atoms_Å": {"Ge": [1.98, 1.98, 1.99]}, "guest_off_its_site_Å": 0.52, "largest_move_of_a_host_atom_Å": 0.39, "the_cell's_moment_μB": 0, "highest_filled_orbital": {"eV": -0.24, "percent_on_the_guest": 1}, "lowest_empty_orbital": {"eV": 1.73, "percent_on_the_guest": 1}}, "-2": {"nearest_atoms_Å": {"Ge": [1.82, 1.84, 2.65]}, "guest_off_its_site_Å": 0.7, "largest_move_of_a_host_atom_Å": 1.26, "the_cell's_moment_μB": 0, "highest_filled_orbital": {"eV": 0.65, "percent_on_the_guest": 3}, "lowest_empty_orbital": {"eV": 1.73, "percent_on_the_guest": 0}}}}}, "structure": {"host": {"relaxed_in": "r²SCAN+rVV10", "relaxed_by": "our DFT code", "cell": {"a": 5.773, "b": 5.773, "c": 11.269, "alpha": 101.96, "beta": 101.63, "gamma": 101.46}, "sites": [["Ge", "2i", 0.1141, 0.2519, 0.1172], ["Ge", "2i", 0.2436, 0.6238, 0.6297], ["Ge", "2i", 0.2426, 0.8629, 0.371], ["Ge", "2i", 0.3783, 0.2491, 0.8775], ["Se", "2i", 0.299, 0.2985, 0.3499], ["S", "2i", 0.1939, 0.2135, 0.657], ["S", "2i", 0.2077, 0.6946, 0.1495], ["S", "2i", 0.2966, 0.8087, 0.8512]], "starting_structure": "an ordered model of a disordered alloy, made by putting other elements into a structure from the Materials Project or the Crystallography Open Database and relaxing it with the learned potential PET-OMat"}, "defect_in_r²SCAN+rVV10": {"supercell_vectors_Å": [[2.353, -11.303, 0.0], [-11.546, -0.059, -0.001], [-3.515, 2.827, -10.665]], "the_16_nearest_atoms_from_the_guest_by_charge_Å": {"0": [["Ge", 0.64, -0.51, 1.82], ["Ge", -1.85, -0.44, -0.61], ["Ge", 0.03, 1.91, -0.59], ["S", -2.66, -0.2, 1.68], ["S", -0.36, 2.67, 1.69], ["S", 0.84, -2.94, 1.57], ["S", 3.07, -0.2, 1.56], ["Se", 2.53, 2.55, -0.51], ["Se", -1.97, -3.02, -0.52], ["Ge", 3.63, -0.56, -0.78], ["Ge", 1.28, -3.46, -0.78], ["Ge", -2.74, 2.23, 2.01], ["Se", 1.41, 1.14, -3.67], ["Ge", 1.57, -1.39, -3.55], ["Se", -3.23, 2.59, -0.49], ["Ge", -1.52, -3.44, 1.95]], "-2": [["Ge", 0.23, 0.08, 1.84], ["Ge", -1.61, 0.65, -0.7], ["Ge", 0.5, -2.53, -0.54], ["S", 0.27, -2.37, 1.84], ["Ge", 3.11, 0.1, -0.65], ["S", 2.74, 0.38, 1.71], ["Ge", -0.59, 3.24, -0.63], ["S", -2.99, 0.56, 1.54], ["Se", -2.55, -2.36, -0.48], ["Se", 1.96, 3.07, -0.43], ["Ge", 1.03, -0.73, -3.45], ["S", -0.98, 3.49, 1.71], ["Ge", -2.17, -2.73, 1.97], ["Se", 3.16, -2.43, -0.47], ["S", -1.35, -1.05, -3.75], ["Se", 0.87, 1.8, -3.63]]}}}, "notes": {"on all the methods": ["Charges from +2 to −2 were calculated, in a supercell of 64 atoms whose images lie 11.5 Å apart. There, at one mean-value k-point, away from Γ, VASP relaxed 131 defect structures with PBEsol, and then, with r²SCAN+rVV10, the best at each charge that the defect held. A relaxation stops, often at its first step in the second functional, once it is predicted to gain under 4 meV more in the first or 8 meV in the second (16 after its first step), and that gain is counted. One that runs out of steps may have up to 50 meV left. The size correction (after Kumagai and Oba) uses a static permittivity of 17 to 21 by axis. Of the structures in PBEsol, 36 began from random distortions on the reported site, at charges of 0, −1 and −2, and 15 of these came to no usable end. Where PBEsol left other forms near the best there, the lowest few were relaxed in r²SCAN+rVV10 too. Last, five in PBEsol began from the best structure of a nearby charge. That stage found no clearly lower state that is counted. Each of three sites of S had its own search through the charges. The numbers here are for the site S1, on which the defect costs least in r²SCAN+rVV10, to within 0.1 eV, in mid-gap.", "That near the conduction-band bottom, and at so high a charge, (0/−2) may not lie in the gap at all, given the error of the correction for the cell's size.", "The levels on the other sites are only for information, and are from r²SCAN+rVV10's energies in the first supercell, counted from HSE06's valence-band top. On S3 it costs 0.06 eV more in mid-gap, and has (0/−2) at 1.43 eV. On S2 it costs 0.07 eV more in mid-gap, and has (0/−2) at 1.34 eV.", "An electron that might trap itself beside it wasn't sought.", "Only the nearest neighbours are listed, so longer bonds may be left out.", "An element's sites are numbered in the order in which the structure lists them.", "Every value leaves out spin–orbit coupling, which in r²SCAN+rVV10 hardly changes the host's gap.", "The host was relaxed with its symmetry kept. On a coarser k-mesh that both codes took, VASP's gap with the supercell's PAW files differs from our DFT code's in HSE06 by +0.005 eV (+0.3%), and in DD-RSH-CAM by +0.045 eV (+2.9%). The conduction-band bottom is set by our DFT code's gap, so depths below it from VASP's cells would change by as much against VASP's own.", "DD-RSH-CAM's share of exact exchange comes from the electronic permittivity in r²SCAN, and wasn't made self-consistent. Fitted to the screening in the random-phase approximation on r²SCAN's bands, its inverse range is 1.26 Å⁻¹.", "The search can still miss a lower structure. In 91 settled defects of a random sample, twelve further random starting structures at each charge that they held lowered the least energy at some Fermi level by over 0.1 eV in 11, in r²SCAN's first supercell. The median of those falls was 0.4 eV (17% of the gap), and the largest 1.9 eV. Counting unstable charges too, 27 of 424 states fell by over 0.1 eV. This record's values include no such further random structures.", "To scale any error here, 0.1 eV is 6.2% of this crystal's gap in HSE06. The tests and other runs of ours that the methods' notes cite mostly used earlier builds of the programs."], "on r²SCAN+rVV10": ["Aligned by the mean electrostatic potential, HSE06's valence-band top lies 0.19 eV below r²SCAN+rVV10's, and its conduction-band bottom 0.19 eV above r²SCAN+rVV10's, whose gap is 1.24 eV with the supercell's settings. Unless it is said below, a deep level stays put while those edges move, so its depth changes by that edge's shift.", "With r²SCAN+rVV10, VASP also relaxed the states that are stable or nearly so in a larger supercell, of 144 atoms whose images lie 15.3 Å apart, and corrected them likewise. That changed their energies by 0.00 eV at 0, +0.02 eV at −1 and +0.01 eV at −2. In that cell they and the perfect crystal were last relaxed with four k-points in place of one, which by itself changed their energies by up to 0.02 eV. The results include those changes, while the structures and the relaxation that follows a capture are the first cell's. Any other charge takes the change of the nearest one that was repeated. Counting from the valence-band top, the first cell alone gave (0/−2) at 1.45 eV.", "The level (0/−2) takes more than one electron at once, but there the charge −1 lies 0.08 eV higher, so near that a negative U isn't shown.", "At a charge of 0, it has 3 Ge at 2.00 Å, where S had 3 Ge at 2.41 to 2.45 Å, and lies 0.5 Å off the site. At a charge of −2, it has 2 Ge at 1.86 Å, where S had 3 Ge at 2.41 to 2.45 Å (of which 1 Ge is now 3.35 Å away), and lies 0.7 Å off the site, and one Ge atom has moved 1.2 Å towards the defect's site.", "These energies put the crystal 27 meV per atom above its competing phases of other formulas, which is within the functional's error, so it is taken as level with them, which narrows the chemical potentials' range or fixes them.", "At a charge of −2 the defect can capture a hole from the valence-band top, which frees 1.37 eV. The atoms then move, by 6.5 amu^½ Å in mass-weighted distance, and give 0.41 eV to phonons. Of that relaxation, 0.04 eV is the correction for the cell's size, mostly for the ions' polarisation beyond it. The motion and its forces are only those within the cell. By the forces that set off that motion, the phonons' mean energy is 18 meV. Any error in HSE06's gap passes into these energies. This capture is at the level (−1/−2), 1.37 eV above the valence-band top and 0.25 eV below the conduction-band bottom. That isn't among the levels above, since the state at a charge of −1 misses being stable by 0.08 eV where it comes nearest. In that state, with one unpaired electron and 41% of the atoms' spin on one Ge, it has 2 Ge at 1.86 Å, where S had 3 Ge at 2.41 to 2.45 Å (of which 1 Ge is now 3.21 Å away), and lies 0.7 Å off the site, and one Ge atom has moved 1.0 Å towards the defect's site. In our tests of an earlier version of this method in GaN, emission peaks were 0.15 to 0.9 eV too low, or 4 to 26% of its gap. In r²SCAN+rVV10 a larger supercell with four k-points makes the relaxation energy 32% lower. If the defect's level is nearly degenerate, those four can hide a real Jahn–Teller distortion, and that cell's value may itself be too low. Neither cell's value is known to be right. This capture's own is the first cell's, so it and the distance, Huang–Rhys factor, barrier and emission that go with it can't be trusted. The zero-phonon line doesn't depend on it.", "With the Fermi level at the valence-band top, the formation energy is 2.77 eV at a charge of +2 and 3.42 eV at +1. By these runs those charges are never stable, and in a larger cell the defect may not keep them.", "O₂ is taken as no richer than at 1000 K and 1 bar, and all else is at 0 K.", "The level (0/−2) lies inside r²SCAN's own conduction band, and would leave the gap if it moved with that edge to HSE06's.", "The chemical potentials rest on energies at 0 K in r²SCAN+rVV10, by our DFT code, of the elements, the host and any competing phases, each relaxed within its symmetry and searched for lower magnetic states in small cells. Those phases were picked from lists of known and predicted crystals by earlier calculations and learned potentials' estimates, so one may have been missed. Unmeasured cells that seem to be only the host with a little of the guest weren't counted.", "The formation energy depends only on the difference between the two chemical potentials, and other pairs may give the same."], "on HSE06": ["Our DFT code then relaxed the perfect cell and five of the defect's structures in HSE06, on the same lattice but without dispersion forces. The perfect cell's atoms moved by up to 0.02 Å, which gained 0.02 eV, and the defect's structures were given the same moves beforehand. The valence-band top and the gap of 1.64 eV are HSE06's by our DFT code for the crystal's own cell, whose atoms were relaxed likewise, but on a k-mesh and with its symmetry kept. That widened the gap by 0.02 eV.", "At each structure's end our DFT code searched for a lower electronic state, with the net spin free. The atoms were held in that search, so it can miss a state that is lower only once they have moved. For the states that count it found none more than 0.03 eV lower.", "With r²SCAN+rVV10, VASP also relaxed the states that are stable or nearly so in a larger supercell, of 144 atoms whose images lie 15.3 Å apart, and corrected them likewise. That changed their energies by 0.00 eV at 0, +0.02 eV at −1 and +0.01 eV at −2. In that cell they and the perfect crystal were last relaxed with four k-points in place of one, which by itself changed their energies by up to 0.02 eV. HSE06 wasn't run in that cell, and its energies at those charges are given the same changes. Any other charge takes the change of the nearest one that was repeated.", "As the Fermi level rises through the gap, the defect's charge goes from 0 to −2. (0/−2) lies 1.53 eV above the valence-band top and 0.10 eV below the conduction-band bottom. It takes more than one electron at once, but there the charge −1 lies 0.08 eV higher, so near that a negative U isn't shown. No positive state was found to be stable in the gap.", "Counting from the valence-band top, the study from r²SCAN+rVV10's energies, in HSE06's gap of 1.62 eV on r²SCAN's structure, has (0/−2) at 1.46 eV.", "At a charge of 0, it has 3 Ge at 1.99 Å, where S had 3 Ge at 2.41 to 2.44 Å, and lies 0.5 Å off the site. At a charge of −2, it has 2 Ge at 1.84 Å, where S had 3 Ge at 2.41 to 2.44 Å (of which 1 Ge is now 3.37 Å away), and lies 0.7 Å off the site, and one Ge atom has moved 1.3 Å towards the defect's site.", "The defect's own relaxation in HSE06 gained 0.04 eV at +2, 0.04 eV at +1, 0.01 eV at 0, 0.02 eV at −1 and 0.03 eV at −2.", "The following capture's numbers are only for information, and aren't settled, since one of its two states isn't counted as stable. At a charge of −2 the defect can capture a hole from the valence-band top, which frees 1.45 eV. The atoms then move, by 6.6 amu^½ Å in mass-weighted distance, and give 0.44 eV to phonons, so the emission peaks at 1.01 eV. Of that relaxation, 0.04 eV is the correction for the cell's size, mostly for the ions' polarisation beyond it. The motion and its forces are only those within the cell. By the forces that set off that motion, the phonons' mean energy is 20 meV, and so the Huang–Rhys factor is 22. That makes the band 0.22 eV wide at half its height in the cold, and 0.36 eV at 300 K. The two states' parabolas cross 0.57 eV up, which is the classical barrier to capture without light. Any error in HSE06's gap passes into these energies. This capture is at the level (−1/−2), 1.45 eV above the valence-band top and 0.19 eV below the conduction-band bottom. That isn't among the levels above, since the state at a charge of −1 misses being stable by 0.08 eV where it comes nearest. In that state, with one unpaired electron and 54% of the atoms' spin on two Ge, it has 2 Ge at 1.83 Å, where S had 3 Ge at 2.41 to 2.44 Å (of which 1 Ge is now 3.22 Å away), and lies 0.7 Å off the site, and one Ge atom has moved 1.0 Å towards the defect's site."], "on DD-RSH-CAM": ["Our DFT code then relaxed the perfect cell and five of the defect's structures in DD-RSH-CAM, on the same lattice but without dispersion forces. The perfect cell's atoms moved by up to 0.01 Å, which gained 0.01 eV, and the defect's structures were given the same moves beforehand. The valence-band top and the gap of 1.57 eV are DD-RSH-CAM's by our DFT code for the crystal's own cell, whose atoms were relaxed likewise, but on a k-mesh and with its symmetry kept. That widened the gap by 0.01 eV. DD-RSH-CAM's share of exact exchange falls from 100% at short range to 9% at long range, which is the inverse of the crystal's electronic permittivity, and is half way between at 0.4 Å.", "At each structure's end our DFT code searched for a lower electronic state, with the net spin free. The atoms were held in that search, so it can miss a state that is lower only once they have moved. For the states that count it found none more than 0.03 eV lower.", "With r²SCAN+rVV10, VASP also relaxed the states that are stable or nearly so in a larger supercell, of 144 atoms whose images lie 15.3 Å apart, and corrected them likewise. That changed their energies by 0.00 eV at 0, +0.02 eV at −1 and +0.01 eV at −2. In that cell they and the perfect crystal were last relaxed with four k-points in place of one, which by itself changed their energies by up to 0.02 eV. DD-RSH-CAM wasn't run in that cell, and its energies at those charges are given the same changes. Any other charge takes the change of the nearest one that was repeated.", "As the Fermi level rises through the gap, the defect's charge goes from 0 to −2. (0/−2) lies 1.48 eV above the valence-band top and 0.09 eV below the conduction-band bottom. It takes more than one electron at once, but there the charge −1 lies 0.08 eV higher, so near that a negative U isn't shown. No positive state was found to be stable in the gap.", "Counting from the valence-band top, the study from r²SCAN+rVV10's energies, in HSE06's gap of 1.6 eV, has (0/−2) at 1.46 eV. That puts (0/−2) 0.16 eV below HSE06's conduction-band bottom.", "At a charge of 0, it has 3 Ge at 1.98 Å, where S had 3 Ge at 2.41 to 2.44 Å, and lies 0.5 Å off the site. At a charge of −2, it has 2 Ge at 1.83 Å, where S had 3 Ge at 2.41 to 2.44 Å (of which 1 Ge is now 3.38 Å away), and lies 0.7 Å off the site, and one Ge atom has moved 1.3 Å towards the defect's site.", "The defect's own relaxation in DD-RSH-CAM gained 0.07 eV at +2, 0.08 eV at +1, 0.02 eV at 0, 0.05 eV at −1 and 0.05 eV at −2.", "The following capture's numbers are only for information, and aren't settled, since one of its two states isn't counted as stable. At a charge of −2 the defect can capture a hole from the valence-band top, which frees 1.40 eV. The atoms then move, by 6.5 amu^½ Å in mass-weighted distance, and give 0.42 eV to phonons, so the emission peaks at 0.98 eV. Of that relaxation, 0.04 eV is the correction for the cell's size, mostly for the ions' polarisation beyond it. The motion and its forces are only those within the cell. By the forces that set off that motion, the phonons' mean energy is 19 meV, and so the Huang–Rhys factor is 22. That makes the band 0.21 eV wide at half its height in the cold, and 0.36 eV at 300 K. The two states' parabolas cross 0.56 eV up, which is the classical barrier to capture without light. Any error in DD-RSH-CAM's gap passes into these energies. This capture is at the level (−1/−2), 1.40 eV above the valence-band top and 0.17 eV below the conduction-band bottom. That isn't among the levels above, since the state at a charge of −1 misses being stable by 0.08 eV where it comes nearest. In that state, with one unpaired electron and 52% of the atoms' spin on two Ge, it has 2 Ge at 1.81 Å, where S had 3 Ge at 2.41 to 2.44 Å (of which 1 Ge is now 3.23 Å away), and lies 0.7 Å off the site, and one Ge atom has moved 1.0 Å towards the defect's site."]}, "run_times": ["HSE06 single point, with a search for lower states, in our DFT code, 2 runs (64 atoms): 658 to 803 s each on 8 vCPUs (Intel Xeon).", "HSE06 relaxation, with a search for lower states, in our DFT code, 6 runs (64 atoms): 276 to 3,076 s each on 8 vCPUs (AMD EPYC, Intel Xeon).", "HSE06 band edges of the host in our DFT code, 2 runs (16 atoms): 129 to 139 s each on 16 vCPUs (Intel Xeon).", "HSE06 relaxation of the host's own cell in our DFT code (16 atoms): 64 s on 8 vCPUs (Intel Xeon).", "DD-RSH-CAM single point, with a search for lower states, in our DFT code, 2 runs (64 atoms): 760 to 883 s each on 8 vCPUs (AMD EPYC, Intel Xeon).", "DD-RSH-CAM relaxation, with a search for lower states, in our DFT code, 6 runs (64 atoms): 812 to 2,834 s each on 8 vCPUs (AMD EPYC, Intel Xeon).", "DD-RSH-CAM band edges of the host in our DFT code, 2 runs (16 atoms): 126 to 151 s each on 16 vCPUs (Intel Xeon).", "DD-RSH-CAM relaxation of the host's own cell in our DFT code (16 atoms): 215 s on 8 vCPUs (Intel Xeon).", "HSE06 single point of a reference in our DFT code, 2 runs (2 to 32 atoms): 10 to 114 s each on 8 vCPUs (AMD EPYC).", "r²SCAN+rVV10 single point, with a search for lower states, in our DFT code, 3 runs (64 atoms): 52 to 138 s each on 8 vCPUs (AMD EPYC, Intel Xeon).", "r²SCAN+rVV10 single point of a reference in our DFT code, 2 runs (2 to 32 atoms): 8 to 19 s each on 8 vCPUs (AMD EPYC)."]}